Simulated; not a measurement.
{"formula": "Na2Nb4O11", "space_group": "Cc", "property": "effective masses", "method": {"name": "r²SCAN without spin–orbit coupling or phonons, as the bare bands' conductivity masses, averaged over each edge's carriers at 300 K", "program": "The DFT code and BoltzTraP2 26.3.1", "known_error": "We have no test on bands as narrow as its holes', whose masses depend strongly on the functional, and whose real carriers often hop as small polarons, while in our tests the electrons' masses of 12 semiconductors were 8% off HSE06's."}, "notes": ["A carrier's mass is the harmonic mean over directions.", "The distance to the next band is the least at one k-point, among the states within 0.1 eV of the edge.", "Coordinates of k are in the reciprocal axes of the conventional cell.", "The remaining notes are on the crystal's structure and ground state.", "In a wide-gap oxide of Ti, V, Nb, Ta, Mo or W, the gap in r²SCAN is typically 0 to 15% below the measured edge of absorption, by our tests."], "structure": {"cell": {"a": 11.039, "b": 6.122, "c": 12.738, "beta": 106.21}, "sites": [["Na", "4a", 0, 0.2386, 0], ["Na", "4a", 0.1775, 0.2477, 0.5122], ["Nb", "4a", 0.087, 0.1252, 0.7477], ["Nb", "4a", 0.2694, 0.4224, 0.2587], ["Nb", "4a", 0.3289, 0.2401, 0.0021], ["Nb", "4a", 0.4152, 0.0764, 0.7602], ["O", "4a", 0.0125, 0.1358, 0.5983], ["O", "4a", 0.0915, 0.4841, 0.7568], ["O", "4a", 0.172, 0.1367, 0.9197], ["O", "4a", 0.2076, 0.1332, 0.2567], ["O", "4a", 0.2506, 0.2479, 0.7292], ["O", "4a", 0.2572, 0.4103, 0.1026], ["O", "4a", 0.3234, 0.5132, 0.9156], ["O", "4a", 0.3586, 0.0118, 0.6028], ["O", "4a", 0.4356, 0.2537, 0.2894], ["O", "4a", 0.4302, 0.0897, 0.9171], ["O", "4a", 0.478, 0.3638, 0.7618]], "relaxed_in": "r²SCAN", "starting_structure": "a measured one from the Crystallography Open Database"}, "values": {"electron_mass_mₑ": 1.7, "electron_masses_by_direction_mₑ": {"along [10−1]": 0.93, "along b": 2.4, "at 10° from [101]": 3.8}, "electron_density_of_states_mass_mₑ": 2.1, "effective_density_of_conduction_states_at_300_K_per_cm3": 7.9e+19, "conduction_bottom_at": "zone-boundary point k = (1, 0, 0)", "distance_to_the_next_conduction_band_eV": 0.1, "hole_mass_mₑ": 4.0, "hole_masses_by_direction_mₑ": {"along b": 2.7, "along a": 2.9, "normal to the ab plane": 30}, "hole_density_of_states_mass_mₑ": 4.7, "effective_density_of_valence_states_at_300_K_per_cm3": 2.6e+20, "valence_top_at": "Γ", "distance_to_the_next_valence_band_eV": 0.0}, "ground_state": {"method": "r²SCAN", "program": "dft", "energy_above_hull_meV_per_atom": 6, "magnetic_order": "none"}, "run_times": {"this_property": ["r²SCAN single point with band energies, 6 runs (34 atoms, 24 k-points): from 22 s (bands at 43 k-points) to 2.4 min (bands at 320 k-points) on 16 vCPUs (AMD EPYC), summing to 8.2 min.", "BoltzTraP2, band interpolation and Boltzmann transport (34 atoms, 14 bands, 687 irreducible k-points): 36 s on 4 vCPUs (AMD EPYC).", "Together these used 2.2 vCPU-hours."]}}